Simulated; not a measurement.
{"subject": "A step of wet etching: the Ti–N bond of TiF₃–NH₂, attacked in water by HF, with 3 further water molecules", "context": "The cluster is a free molecule that stands for one site of the oxidised surface of a nitride of Ti, with no lattice to hold it. A metal starts with at most four neighbours here, fewer than it has in many solids, and so may react far more easily than its film. Its levels include its uptake of water, which is taken to be fast, so they aren't like for like with a nonmetal's. It can take up only the case's own few waters, which it shares with any second metal, so it may still have too few. The etchant is met in dilute HF. Clusters and etchants are crossed systematically, so this needn't be a workable etch, and one step's rate isn't a film's etch rate.", "cluster_smiles": "[F][Ti:1]([F])([F])[NH2:2]", "etchant_smiles": "[FH:3]", "numbered_atoms": "1 is the centre, 2 leaves it, and 3 or an atom like it attacks. Protons on N, O, S and halogens are free to move, so the names are of the starting forms.", "total_charge": 0, "method": {"search": "A learned potential (OrbMol-v2), with a correction for the solvent that we fitted to DFT, searched at random for the complexes, intermediates and saddles, with protons passing directly or by way of the other molecules. It kept only paths on which the named etchant breaks the named bond, though a water may bind the centre too, and which leave the cluster's other bonds whole. So an attack by another of the molecules, on another bond or on a capping group may be faster. Most of that search ran on a quicker network that we taught to copy the potential, which then refined the lowest. A second search tried more of the waters on each metal, and other ways of sharing them and their protons, at the minima and saddles of the likelier paths, and a third did so again at those that then seemed to decide the barrier. DFT converged those that seemed clearly lower, and ωB97M-V chose among them. B3LYP-D4 binds each of a metal's ligands about 10 kJ/mol more weakly than ωB97M-V. That, and its liking for H₃O⁺, were then allowed for in choosing those forms, the paths and the side wells. All structures are closed shells, so no path by way of radicals, or of the solid's own electrons and holes, was searched.", "structures_and_vibrations": "B3LYP-D4 in PySCF, in a C-PCM continuum of water with SMD's radii (but at least 2 Å for metals), then converged the lowest candidates, followed each saddle downhill to both its ends by relaxations in short steps, and gave the vibrations, by differences of its forces. Its basis is def2-SVP on H to F, and def2-TZVP on heavier atoms without the main groups' f functions, with diffuse functions on N, chalcogens and halogens. Every structure, vibration and energy here is from DFT or beyond. ", "energies": "Final energies are single points by PySCF, in the def2-TZVPD basis with density fitting, in SMD's continuum of water at 25 °C, with SMD18's radii for Br and I and at least 2 Å for each metal. Elements past Kr have def2's scalar-relativistic core potentials, and there is no other relativity, no spin–orbit coupling and no counterpoise correction. The second continuum is C-PCM, with 1.2 times the van der Waals radii (1.32 Å for H, and at least 2.4 Å for metals) and no surface tensions. The values in a vacuum are on the same structures. There most ions with two or more negative charges don't bind their last electrons, which only the basis holds in. CCSD(T) is a composite estimate of its basis limit in a vacuum, with ωB97M-V's solvation energy added: Hartree–Fock in quadruple zeta, MP2's correlation extrapolated from triple and quadruple zeta (both by PySCF), and Psi4's DLPNO-CCSD(T) less its local MP2 in triple zeta, with its normal cut-offs, but for a tight one on pairs and looser ones on triples. The bases are jun-cc-pV(n+d)Z for H, B to F and Al to Cl, cc-pwCVnZ for the d block, and aug-cc-pwCVnZ less its highest diffuse shell for the heavier p block, with core potentials from Cu on. The d block's outer cores and the heavier p block's d shells are correlated, and other cores are frozen. On 14 small reactions of ours, the local approximation was 0.014 eV (0.6% of their mean size) from canonical CCSD(T) on average, and at most 0.04 eV (3%), and bound every complex a little too weakly.", "charges_and_bond_orders": "Charges, Wiberg's bond orders (both in intrinsic atomic orbitals) and frontier levels are ωB97M-V's in SMD. Atoms are numbered by their lines in that point's own structure, and angles are in degrees.", "free_energies": "A free energy adds to each method's energy the zero-point and thermal terms of a rigid rotor and harmonic oscillator, with Grimme's free-rotor entropy for soft modes, at 1 mol/L. Each state is the lowest arrangement that was found for it, with no symmetry number or entropy of conformers, so values are for one bond. Changes of conformer and of hydrogen bonds, the moves of protons away from an intermediate's centre or within the reactants' and products' complexes, and a metal's uptake of water are all taken to be fast.", "barriers_and_rates": "The barrier is the largest rise in free energy along the path, from the separate reactants, their complex, or any intermediate that is reached before that rise's top. B3LYP-D4, with estimated thermal terms, judges which minima off the path are so reached. But where such a minimum seemed deep enough to raise the barrier, and its way in lay within about 30 kJ/mol of that top, ωB97M-V at 25 °C settles it for all methods. Every method's barrier is along the path that is lowest by ωB97M-V, which needn't be its own lowest. Rates are Eyring's, with no tunnelling or recrossing. The continuum is that of pure water at 25 °C at every temperature, which is a rough stand-in for a hot or concentrated bath, and its own entropy is counted in the energy. Bringing molecules together costs a gas's entropy here, so a barrier from the separate reactants probably grows too fast with temperature, by roughly 15 kJ/mol in 100 K, and these rates give no reliable activation energy."}, "known_errors": "These calculations missed their check against measurements, in every method. On 31 measured rates of molecules in water, ωB97M-V's barriers are 13 kJ/mol (17%) off on average, which is over a hundredfold in rate. It orders 49 of 53 clearly different pairs of molecules' rates rightly, but its differences are about as far off as the measured ones are large. Against 19 etch rates of Si, Ge and their compounds, each taken as one site's barrier, it's 27 kJ/mol (30%) off, and orders only 16 of 21 clear pairs rightly, so it doesn't predict selectivities. Its 22 activation energies are 30 kJ/mol (51%) too low on average. No molecule tested an oxidation, fluoride's attack on Si, or any bond of Si or Ge but Si–O, and nothing tested HfO₂, ZrO₂, a low-k film or any III–V compound but AlN. For metals, ωB97M-V's barriers are 15 kJ/mol (29%) too low on average for eight exchanges on dissolved Al and Ga. Against nine etch rates of metals' oxides they are 44 (54%) too low, and order only 8 of 14 clear pairs rightly. In our own tests, three new searches in place of the one, with an earlier and less thorough way of following them up, moved 102 barriers by 4 kJ/mol (6%) on average, 13 of them by over 10, and by at most 26. Converging and vibrating the structures again in a triple-zeta basis on every atom moved 21 smaller cases' barriers by 1.2 kJ/mol (1.4%) on average, and by at most 4. The forces leave out the grid's response. Adding it, on a finer grid, moved 34 structures' free energies by 0.3 kJ/mol on average (0.4% of a typical barrier), and by at most 3.", "separate_reactants": {"about": "The zero of every level is the cluster alone at 1 mol/L, and the etchant together with its waters at 1 mol/L, each in the continuum. Its metal has taken up no more water there, so the other levels include any that it then binds.", "cluster": {"centre": "Ti2", "centre's_charge": 1.67, "centre's_neighbours": [{"atoms": "Ti2–N1", "group": "NH₂, which leaves", "length_ang": 1.842, "bond_order": 1.2, "charge": -0.86, "hydrogen_bonds_accepted": 0}, {"atoms": "Ti2–F3", "group": "F", "length_ang": 1.781, "bond_order": 0.84, "charge": -0.48, "hydrogen_bonds_accepted": 0, "angle_from_the_leaving_atom": 108}, {"atoms": "Ti2–F4", "group": "F", "length_ang": 1.782, "bond_order": 0.84, "charge": -0.48, "hydrogen_bonds_accepted": 0, "angle_from_the_leaving_atom": 108}, {"atoms": "Ti2–F5", "group": "F", "length_ang": 1.799, "bond_order": 0.78, "charge": -0.51, "hydrogen_bonds_accepted": 0, "angle_from_the_leaving_atom": 109}], "highest_filled_eV": -10.51, "lowest_empty_eV": 0.064}, "etchant_with_its_waters": {"molecules": "HF + 3 H₂O", "highest_filled_eV": -11.694}}, "mechanism": "binding first: the metal takes a new group, beside its waters or in place of one, and the bond breaks afterwards", "lowest_path_found": [{"point": "the reactants' complex", "molecules": "TiH₆NO₂F₃ + HF + H₂O", "free_energy_at_25_C_kJ_per_mol": {"ωB97M-V": -96.4, "PBE0-D3(BJ)": -86.0, "r²SCAN-D4": -100.8, "LC-ωPBE-D3(BJ)": -92.8, "CCSD(T)": -95.5, "ωB97M-V in C-PCM": -106.8}, "energy_without_thermal_terms_by_ωB97M-V_kJ_per_mol": -161.2, "centre": "Ti2", "centre's_charge": 1.63, "centre's_neighbours": [{"atoms": "Ti2–N5", "group": "NH₃, which leaves", "length_ang": 2.221, "bond_order": 0.35, "charge": -0.79, "hydrogen_bonds_accepted": 0}, {"atoms": "Ti2–F1", "group": "F", "length_ang": 1.812, "bond_order": 0.8, "charge": -0.5, "hydrogen_bonds_accepted": 0, "angle_from_the_leaving_atom": 86}, {"atoms": "Ti2–F3", "group": "F", "length_ang": 1.828, "bond_order": 0.75, "charge": -0.53, "hydrogen_bonds_accepted": 0, "angle_from_the_leaving_atom": 86}, {"atoms": "Ti2–F4", "group": "F", "length_ang": 1.836, "bond_order": 0.73, "charge": -0.54, "hydrogen_bonds_accepted": 0, "angle_from_the_leaving_atom": 85}, {"atoms": "Ti2–O7", "group": "OH₂", "length_ang": 2.142, "bond_order": 0.33, "charge": -0.73, "hydrogen_bonds_accepted": 0, "angle_from_the_leaving_atom": 83}, {"atoms": "Ti2–O9", "group": "OH", "length_ang": 1.902, "bond_order": 0.75, "charge": -0.74, "hydrogen_bonds_accepted": 1, "angle_from_the_leaving_atom": 175}]}, {"point": "saddle 1", "what": "Between the two ends of its descents, Ti2–F6 forms and H18 moves from F6 to O8.", "unstable_mode_per_cm": "59i", "that_mode_mostly_changes": ["Ti2–F6"], "free_energy_at_25_C_kJ_per_mol": {"ωB97M-V": -66.3, "PBE0-D3(BJ)": -61.1, "r²SCAN-D4": -70.7, "LC-ωPBE-D3(BJ)": -65.6, "CCSD(T)": -64.2, "ωB97M-V in C-PCM": -71.7}, "energy_without_thermal_terms_by_ωB97M-V_kJ_per_mol": -128.3, "centre": "Ti2", "centre's_charge": 1.64, "centre's_neighbours": [{"atoms": "Ti2–N5", "group": "NH₃, which leaves", "length_ang": 2.173, "bond_order": 0.4, "charge": -0.79, "hydrogen_bonds_accepted": 0}, {"atoms": "Ti2–F1", "group": "F", "length_ang": 1.86, "bond_order": 0.66, "charge": -0.53, "hydrogen_bonds_accepted": 1, "angle_from_the_leaving_atom": 158}, {"atoms": "Ti2–F3", "group": "F", "length_ang": 1.819, "bond_order": 0.75, "charge": -0.53, "hydrogen_bonds_accepted": 0, "angle_from_the_leaving_atom": 82}, {"atoms": "Ti2–F4", "group": "F", "length_ang": 1.815, "bond_order": 0.76, "charge": -0.52, "hydrogen_bonds_accepted": 0, "angle_from_the_leaving_atom": 82}, {"atoms": "Ti2–F6", "group": "FH", "length_ang": 3.278, "bond_order": 0, "charge": -0.58, "hydrogen_bonds_accepted": 1, "angle_from_the_leaving_atom": 62}, {"atoms": "Ti2–O9", "group": "OH", "length_ang": 1.776, "bond_order": 1.14, "charge": -0.71, "hydrogen_bonds_accepted": 0, "angle_from_the_leaving_atom": 97}], "other_changing_bonds": [{"atoms": "F6–H18", "length_ang": 1.012, "bond_order": 0.55}, {"atoms": "O8–H18", "length_ang": 1.416, "bond_order": 0.26}]}, {"point": "intermediate 1", "what": "an intermediate with the bond whole, and a new group other than water on the metal", "molecules": "TiH₅NOF₄ + 2 H₂O", "free_energy_at_25_C_kJ_per_mol": {"ωB97M-V": -133.9, "PBE0-D3(BJ)": -121.4, "r²SCAN-D4": -137.5, "LC-ωPBE-D3(BJ)": -130.9, "CCSD(T)": -135.1, "ωB97M-V in C-PCM": -140.7}, "energy_without_thermal_terms_by_ωB97M-V_kJ_per_mol": -203.1, "centre": "Ti2", "centre's_charge": 1.66, "centre's_neighbours": [{"atoms": "Ti2–N5", "group": "NH₃, which leaves", "length_ang": 2.221, "bond_order": 0.36, "charge": -0.79, "hydrogen_bonds_accepted": 0}, {"atoms": "Ti2–F1", "group": "F", "length_ang": 1.82, "bond_order": 0.78, "charge": -0.51, "hydrogen_bonds_accepted": 0, "angle_from_the_leaving_atom": 176}, {"atoms": "Ti2–F3", "group": "F", "length_ang": 1.856, "bond_order": 0.66, "charge": -0.53, "hydrogen_bonds_accepted": 1, "angle_from_the_leaving_atom": 84}, {"atoms": "Ti2–F4", "group": "F", "length_ang": 1.807, "bond_order": 0.81, "charge": -0.49, "hydrogen_bonds_accepted": 0, "angle_from_the_leaving_atom": 86}, {"atoms": "Ti2–F6", "group": "F", "length_ang": 1.83, "bond_order": 0.74, "charge": -0.53, "hydrogen_bonds_accepted": 0, "angle_from_the_leaving_atom": 86}, {"atoms": "Ti2–O7", "group": "OH₂", "length_ang": 2.115, "bond_order": 0.36, "charge": -0.72, "hydrogen_bonds_accepted": 0, "angle_from_the_leaving_atom": 85}]}, {"point": "saddle 2", "what": "Between the two ends of its descents, Ti2–N5 breaks.", "unstable_mode_per_cm": "126i", "that_mode_mostly_changes": ["Ti2–N5"], "free_energy_at_25_C_kJ_per_mol": {"ωB97M-V": -70.3, "PBE0-D3(BJ)": -60.3, "r²SCAN-D4": -77.3, "LC-ωPBE-D3(BJ)": -67.5, "CCSD(T)": -66.0, "ωB97M-V in C-PCM": -76.0}, "energy_without_thermal_terms_by_ωB97M-V_kJ_per_mol": -135.6, "centre": "Ti2", "centre's_charge": 1.69, "centre's_neighbours": [{"atoms": "Ti2–N5", "group": "NH₃, which leaves", "length_ang": 3.037, "bond_order": 0.07, "charge": -0.85, "hydrogen_bonds_accepted": 1}, {"atoms": "Ti2–F1", "group": "F", "length_ang": 1.815, "bond_order": 0.78, "charge": -0.51, "hydrogen_bonds_accepted": 0, "angle_from_the_leaving_atom": 75}, {"atoms": "Ti2–F3", "group": "F", "length_ang": 1.806, "bond_order": 0.77, "charge": -0.51, "hydrogen_bonds_accepted": 0, "angle_from_the_leaving_atom": 73}, {"atoms": "Ti2–F4", "group": "F", "length_ang": 1.773, "bond_order": 0.89, "charge": -0.45, "hydrogen_bonds_accepted": 0, "angle_from_the_leaving_atom": 174}, {"atoms": "Ti2–F6", "group": "F", "length_ang": 1.809, "bond_order": 0.77, "charge": -0.52, "hydrogen_bonds_accepted": 0, "angle_from_the_leaving_atom": 71}, {"atoms": "Ti2–O7", "group": "OH₂", "length_ang": 2.071, "bond_order": 0.4, "charge": -0.73, "hydrogen_bonds_accepted": 0, "angle_from_the_leaving_atom": 94}]}, {"point": "the products' complex", "molecules": "TiH₃O₂F₄⁻ + NH₄⁺ + H₂O", "free_energy_at_25_C_kJ_per_mol": {"ωB97M-V": -141.7, "PBE0-D3(BJ)": -125.9, "r²SCAN-D4": -146.7, "LC-ωPBE-D3(BJ)": -134.3, "CCSD(T)": -141.7, "ωB97M-V in C-PCM": -148.4}, "energy_without_thermal_terms_by_ωB97M-V_kJ_per_mol": -212.2, "centre": "Ti2", "centre's_charge": 1.61, "centre's_neighbours": [{"atoms": "Ti2–N5", "group": "NH₄, which leaves", "length_ang": 4.099, "bond_order": 0, "charge": -0.61, "hydrogen_bonds_accepted": 0}, {"atoms": "Ti2–F1", "group": "F", "length_ang": 1.847, "bond_order": 0.7, "charge": -0.56, "hydrogen_bonds_accepted": 0}, {"atoms": "Ti2–F3", "group": "F", "length_ang": 1.898, "bond_order": 0.58, "charge": -0.58, "hydrogen_bonds_accepted": 1}, {"atoms": "Ti2–F4", "group": "F", "length_ang": 1.893, "bond_order": 0.59, "charge": -0.57, "hydrogen_bonds_accepted": 1}, {"atoms": "Ti2–F6", "group": "F", "length_ang": 1.853, "bond_order": 0.68, "charge": -0.57, "hydrogen_bonds_accepted": 0}, {"atoms": "Ti2–O7", "group": "OH₂", "length_ang": 2.346, "bond_order": 0.21, "charge": -0.75, "hydrogen_bonds_accepted": 0}, {"atoms": "Ti2–O9", "group": "OH", "length_ang": 1.819, "bond_order": 1.01, "charge": -0.76, "hydrogen_bonds_accepted": 0}]}], "barrier": {"at_25_C_kJ_per_mol": {"ωB97M-V": 63.7, "PBE0-D3(BJ)": 61.0, "r²SCAN-D4": 60.2, "LC-ωPBE-D3(BJ)": 63.4, "CCSD(T)": 69.2, "ωB97M-V in C-PCM": 64.7}, "range_over_the_methods_kJ_per_mol": 9.0, "that_range_as_percent_of_ωB97M-V's_barrier": 14, "by_ωB97M-V_it_runs": "from intermediate 1 to saddle 2", "its_parts_by_ωB97M-V_kJ_per_mol": {"energy_in_a_vacuum": 38.9, "the_continuum": 28.6, "zero_point_energy": -2.9, "thermal_enthalpy": -0.1, "minus_T_times_entropy": -0.9}, "the_same_rise_by_the_structures'_B3LYP-D4_kJ_per_mol": 58.7}, "rates": [{"celsius": 25, "barrier_by_ωB97M-V_kJ_per_mol": 63.7, "log10_of_the_rate_per_second_with_1_mol_per_L_of_etchant": {"ωB97M-V": 1.6, "PBE0-D3(BJ)": 2.1, "r²SCAN-D4": 2.3, "LC-ωPBE-D3(BJ)": 1.7, "CCSD(T)": 0.7, "ωB97M-V in C-PCM": 1.5}}, {"celsius": 80, "barrier_by_ωB97M-V_kJ_per_mol": 63.8, "log10_of_the_rate_per_second_with_1_mol_per_L_of_etchant": {"ωB97M-V": 3.4, "PBE0-D3(BJ)": 3.8, "r²SCAN-D4": 3.9, "LC-ωPBE-D3(BJ)": 3.5, "CCSD(T)": 2.6, "ωB97M-V in C-PCM": 3.3}}], "net_reaction": {"about": "That bond's reaction with the neutral reagent, between separate molecules in the continuum with no explicit water, each at 1 mol/L but for water, which is pure. Against eight measured equilibria, ωB97M-V's net reactions are 28 kJ/mol (109%) too favourable for the four in which HF replaces a borate's OH, and 6 (47%) off on average for the rest. Against the NBS tables (Wagman et al., J. Phys. Chem. Ref. Data 11, Suppl. 2, 1982), ωB97M-V in SMD hydrates a lone HF 14 kJ/mol (43%) too weakly, and a water 4 kJ/mol (16%) too strongly, which by itself makes the side with HF too high.", "smiles": "F + [NH2][Ti]([F])([F])[F] >> N + [F][Ti]([F])([F])[F]", "free_energy_at_25_C_kJ_per_mol": {"ωB97M-V": -78.9, "PBE0-D3(BJ)": -76.6, "r²SCAN-D4": -86.6, "LC-ωPBE-D3(BJ)": -84.0, "CCSD(T)": -71.7, "ωB97M-V in C-PCM": -74.5}, "energy_without_thermal_terms_by_ωB97M-V_kJ_per_mol": -84.2}, "other_saddles_or_held_points": {"about": "These are the structures' own B3LYP-D4 energies, with no thermal terms, above the reactants' complex. None is on the paths above.", "list": [{"between": ["the reactants' complex", "an intermediate with the bond whole, and a new group other than water on the metal"], "is_a_saddle": true, "energy_kJ_per_mol": 21.0, "changing_bonds_ang": ["Ti–F 3.02"]}]}, "starts_in_the_search": 11878, "series": ["MF₃–NH₂, in which what changes is the element M", "TiF₃–NH₂ with each etchant"], "structures_ang": {"the separate cluster": ["N 1.036 0.097 -0.439", "Ti -0.671 -0.037 0.241", "F -1.174 1.593 0.752", "F -1.703 -0.790 -1.002", "F -0.643 -1.096 1.694", "H 1.429 -0.546 -1.132", "H 1.726 0.779 -0.114"], "the reactants' complex": ["F 1.944 0.010 2.111", "Ti 0.803 0.276 0.729", "F -0.354 -1.083 1.124", "F 1.521 1.876 0.188", "N -0.384 1.496 2.156", "F 0.658 -2.545 -1.844", "O -0.764 0.822 -0.625", "O -1.736 -1.190 -2.024", "O 1.694 -0.752 -0.601", "H 0.158 2.280 2.530", "H -1.221 1.890 1.718", "H -0.976 -1.810 -2.015", "H -1.176 0.073 -1.157", "H -0.699 0.940 2.956", "H -2.452 -1.656 -1.565", "H -0.553 1.532 -1.252", "H 2.418 -0.354 -1.112", "H 1.118 -1.802 -1.316"], "saddle 1": ["F 0.947 0.356 1.758", "Ti 1.075 0.976 0.009", "F 1.194 -0.734 -0.600", "F -0.163 2.252 0.371", "N 0.452 1.359 -2.037", "F -1.898 -0.041 -0.922", "O -0.467 -1.882 2.458", "O -1.940 -2.172 0.239", "O 2.694 1.697 -0.109", "H -0.480 0.947 -2.154", "H 0.379 2.356 -2.258", "H -1.520 -2.870 -0.289", "H -1.009 -1.698 3.241", "H 1.069 0.931 -2.732", "H -1.399 -2.101 1.076", "H 0.045 -1.061 2.300", "H 2.924 2.621 0.099", "H -1.903 -0.936 -0.450"], "intermediate 1": ["F 0.737 -0.629 3.142", "Ti -0.251 -0.790 1.622", "F 1.229 -1.003 0.523", "F -0.625 -2.553 1.754", "N -1.386 -0.851 -0.286", "F -1.814 -0.199 2.369", "O 0.023 1.259 1.175", "O 1.657 -0.362 -2.108", "O 0.631 2.010 -1.240", "H 1.026 1.204 -1.662", "H -2.372 -1.072 -0.128", "H -1.355 0.042 -0.787", "H -1.017 -1.561 -0.924", "H -0.680 1.852 1.486", "H 1.534 -0.753 -1.219", "H 1.054 -0.856 -2.685", "H 0.287 1.575 0.246", "H 1.323 2.689 -1.278"], "saddle 2": ["F -2.400 1.490 1.055", "Ti -1.102 1.088 -0.148", "F 0.044 2.273 0.590", "F -1.838 1.800 -1.596", "N -0.142 -0.133 2.461", "F -1.538 -0.667 -0.131", "O 0.573 0.510 -1.220", "O 2.165 -0.176 0.753", "O 0.178 -1.384 -3.035", "H -0.640 -1.871 -2.839", "H -1.043 0.326 2.620", "H 0.446 0.152 3.249", "H -0.315 -1.135 2.577", "H 1.308 0.210 -0.603", "H 2.467 -1.098 0.746", "H 1.369 -0.167 1.343", "H 0.433 -0.210 -1.903", "H 0.034 -1.009 -3.918"], "the products' complex": ["F 2.343 1.292 1.469", "Ti 1.747 -0.141 0.467", "F 1.006 1.083 -0.780", "F 0.765 -1.496 -0.419", "N -1.910 -1.246 -1.018", "F 1.944 -1.263 1.928", "O -0.303 0.241 1.543", "O -1.611 1.527 -0.517", "O 3.312 -0.487 -0.392", "H -2.172 -1.557 -1.960", "H -2.027 -0.214 -0.935", "H -0.680 1.610 -0.819", "H -0.910 0.813 1.023", "H -2.505 -1.718 -0.329", "H -2.030 2.391 -0.651", "H -0.208 0.670 2.408", "H -0.909 -1.467 -0.830", "H 4.149 -0.037 -0.188"]}, "run_times": ["search by a learned potential (OrbMol-v2) plus a model of solvation, 5 runs (11 to 18 atoms): 125 to 1,179 s each on 16 vCPUs (AMD EPYC).", "convergence of saddles, with the descents to their ends, by B3LYP-D4 in C-PCM water, in PySCF, 6 runs (18 atoms): 389 to 1,896 s each on 8 vCPUs (AMD EPYC, Intel Xeon).", "relaxation of the lowest candidates by B3LYP-D4 in C-PCM water, in PySCF, 3 runs (18 atoms): 261 to 313 s each on 8 vCPUs (AMD EPYC, Intel Xeon).", "vibrations by B3LYP-D4 in C-PCM water, in PySCF, 5 runs (18 atoms): 294 to 484 s each on 16 vCPUs (AMD EPYC).", "def2-TZVPD single points in PySCF, in four functionals in SMD water, and in ωB97M-V also in C-PCM and a vacuum, 11 runs (2 to 18 atoms): 11 to 651 s each on 4 vCPUs (AMD EPYC, Intel Xeon).", "search by a learned potential (OrbMol-v2) plus a model of solvation, 4 runs (2 to 7 atoms): 11 to 135 s each on 4 vCPUs (AMD EPYC).", "relaxation of the lowest candidates by B3LYP-D4 in C-PCM water, in PySCF, 9 runs (2 to 11 atoms): 12 to 117 s each on 4 vCPUs (AMD EPYC, Intel Xeon).", "vibrations by B3LYP-D4 in C-PCM water, in PySCF, 6 runs (2 to 11 atoms): 7 to 113 s each on 4 vCPUs (AMD EPYC, Intel Xeon)."]}